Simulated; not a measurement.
{"subject": "A step of wet etching: the Si–H bond of Si(SiH₃)₃–H, attacked in water by HF, with 1 further water molecule", "context": "The cluster is a free molecule that stands for one site of silicon, with no lattice to hold it. The etchant is met in dilute HF. Clusters and etchants are crossed systematically, so this needn't be a workable etch, and one step's rate isn't a film's etch rate.", "cluster_smiles": "[SiH3][Si:1]([SiH3])([SiH3])[H:2]", "etchant_smiles": "[FH:3]", "numbered_atoms": "1 is the centre, 2 leaves it, and 3 or an atom like it attacks. Protons on N, O, S and halogens are free to move, so the names are of the starting forms.", "total_charge": 0, "method": {"search": "A learned potential (OrbMol-v2), with a correction for the solvent that we fitted to DFT, searched at random for the complexes, intermediates and saddles, with protons passing directly or by way of the other molecules. It kept only paths on which the named etchant breaks the named bond, though a water may bind the centre too, and which leave the cluster's other bonds whole. So an attack by another of the molecules, on another bond or on a capping group may be faster. Most of that search ran on a quicker network that we taught to copy the potential, which then refined the lowest. All structures are closed shells, so no path by way of radicals, or of the solid's own electrons and holes, was searched.", "structures_and_vibrations": "B3LYP-D4 in PySCF, in a C-PCM continuum of water with SMD's radii (but at least 2 Å for metals), then converged the lowest candidates, followed each saddle downhill to both its ends by relaxations in short steps, and gave the vibrations, by differences of its forces. Its basis is def2-SVP on H to F, and def2-TZVP on heavier atoms without the main groups' f functions, with diffuse functions on N, chalcogens and halogens. Every structure, vibration and energy here is from DFT or beyond. ", "energies": "Final energies are single points by PySCF, in the def2-TZVPD basis with density fitting, in SMD's continuum of water at 25 °C, with SMD18's radii for Br and I and at least 2 Å for each metal. Elements past Kr have def2's scalar-relativistic core potentials, and there is no other relativity, no spin–orbit coupling and no counterpoise correction. The second continuum is C-PCM, with 1.2 times the van der Waals radii (1.32 Å for H, and at least 2.4 Å for metals) and no surface tensions. The values in a vacuum are on the same structures. There most ions with two or more negative charges don't bind their last electrons, which only the basis holds in. CCSD(T) is a composite estimate of its basis limit in a vacuum, with ωB97M-V's solvation energy added: Hartree–Fock in quadruple zeta, MP2's correlation extrapolated from triple and quadruple zeta (both by PySCF), and Psi4's DLPNO-CCSD(T) less its local MP2 in triple zeta, with its normal cut-offs, but for a tight one on pairs and looser ones on triples. The bases are jun-cc-pV(n+d)Z for H, B to F and Al to Cl, cc-pwCVnZ for the d block, and aug-cc-pwCVnZ less its highest diffuse shell for the heavier p block, with core potentials from Cu on. The d block's outer cores and the heavier p block's d shells are correlated, and other cores are frozen. On 14 small reactions of ours, the local approximation was 0.014 eV (0.6% of their mean size) from canonical CCSD(T) on average, and at most 0.04 eV (3%), and bound every complex a little too weakly.", "charges_and_bond_orders": "Charges, Wiberg's bond orders (both in intrinsic atomic orbitals) and frontier levels are ωB97M-V's in SMD. Atoms are numbered by their lines in that point's own structure, and angles are in degrees.", "free_energies": "A free energy adds to each method's energy the zero-point and thermal terms of a rigid rotor and harmonic oscillator, with Grimme's free-rotor entropy for soft modes, at 1 mol/L. Each state is the lowest arrangement that was found for it, with no symmetry number or entropy of conformers, so values are for one bond. Changes of conformer and of hydrogen bonds, the moves of protons away from an intermediate's centre or within the reactants' and products' complexes, and a metal's uptake of water are all taken to be fast.", "barriers_and_rates": "The barrier is the largest rise in free energy along the path, from the separate reactants, their complex, or any intermediate that is reached before that rise's top. B3LYP-D4, with estimated thermal terms, judges which minima off the path are so reached. But where such a minimum seemed deep enough to raise the barrier, and its way in lay within about 30 kJ/mol of that top, ωB97M-V at 25 °C settles it for all methods. Every method's barrier is along the path that is lowest by ωB97M-V, which needn't be its own lowest. Rates are Eyring's, with no tunnelling or recrossing. The continuum is that of pure water at 25 °C at every temperature, which is a rough stand-in for a hot or concentrated bath, and its own entropy is counted in the energy. Bringing molecules together costs a gas's entropy here, so a barrier from the separate reactants probably grows too fast with temperature, by roughly 15 kJ/mol in 100 K, and these rates give no reliable activation energy."}, "known_errors": "These calculations missed their check against measurements, in every method. On 31 measured rates of molecules in water, ωB97M-V's barriers are 13 kJ/mol (17%) off on average, which is over a hundredfold in rate. It orders 49 of 53 clearly different pairs of molecules' rates rightly, but its differences are about as far off as the measured ones are large. Against 19 etch rates of Si, Ge and their compounds, each taken as one site's barrier, it's 27 kJ/mol (30%) off, and orders only 16 of 21 clear pairs rightly, so it doesn't predict selectivities. Its 22 activation energies are 30 kJ/mol (51%) too low on average. No molecule tested an oxidation, fluoride's attack on Si, or any bond of Si or Ge but Si–O, and nothing tested HfO₂, ZrO₂, a low-k film or any III–V compound but AlN. For Si–Si and Si–H bonds, ωB97M-V's barriers are 4 kJ/mol (5%) off on average against five etch rates of silicon, in baths with no oxidant. In our own tests, three new searches in place of the one, with an earlier and less thorough way of following them up, moved 102 barriers by 4 kJ/mol (6%) on average, 13 of them by over 10, and by at most 26. Converging and vibrating the structures again in a triple-zeta basis on every atom moved 21 smaller cases' barriers by 1.2 kJ/mol (1.4%) on average, and by at most 4. The forces leave out the grid's response. Adding it, on a finer grid, moved 34 structures' free energies by 0.3 kJ/mol on average (0.4% of a typical barrier), and by at most 3.", "separate_reactants": {"about": "The zero of every level is the cluster alone at 1 mol/L, and the etchant together with its waters at 1 mol/L, each in the continuum.", "cluster": {"centre": "Si2", "centre's_charge": -0.0, "centre's_neighbours": [{"atoms": "Si2–H8", "group": "H, which leaves", "length_ang": 1.491, "bond_order": 0.96, "charge": -0.09}, {"atoms": "Si2–Si1", "group": "SiH₃", "length_ang": 2.346, "bond_order": 1.0, "charge": 0.41, "angle_from_the_leaving_atom": 109}, {"atoms": "Si2–Si3", "group": "SiH₃", "length_ang": 2.346, "bond_order": 1.0, "charge": 0.41, "angle_from_the_leaving_atom": 109}, {"atoms": "Si2–Si4", "group": "SiH₃", "length_ang": 2.346, "bond_order": 1.0, "charge": 0.41, "angle_from_the_leaving_atom": 109}], "highest_filled_eV": -9.767, "lowest_empty_eV": 1.078}, "etchant_with_its_waters": {"molecules": "HF + H₂O", "highest_filled_eV": -12.33}}, "mechanism": "direct: no adduct of the new group was found to lie on the path", "lowest_path_found": [{"point": "the reactants' complex", "molecules": "Si₄H₁₀ + HF + H₂O", "free_energy_at_25_C_kJ_per_mol": {"ωB97M-V": 23.8, "PBE0-D3(BJ)": 21.4, "r²SCAN-D4": 24.1, "LC-ωPBE-D3(BJ)": 23.1, "CCSD(T)": 24.9, "ωB97M-V in C-PCM": 29.7}, "energy_without_thermal_terms_by_ωB97M-V_kJ_per_mol": -11.3, "centre": "Si2", "centre's_charge": -0.0, "centre's_neighbours": [{"atoms": "Si2–H5", "group": "H, which leaves", "length_ang": 1.491, "bond_order": 0.96, "charge": -0.09}, {"atoms": "Si2–Si1", "group": "SiH₃", "length_ang": 2.346, "bond_order": 1.0, "charge": 0.42, "angle_from_the_leaving_atom": 109}, {"atoms": "Si2–Si3", "group": "SiH₃", "length_ang": 2.346, "bond_order": 1.0, "charge": 0.42, "angle_from_the_leaving_atom": 109}, {"atoms": "Si2–Si4", "group": "SiH₃", "length_ang": 2.347, "bond_order": 1.0, "charge": 0.41, "angle_from_the_leaving_atom": 109}], "imaginary_modes_counted_as_real_per_cm": ["35i", "8i"]}, {"point": "saddle 1", "what": "Between the two ends of its descents, Si2–F6 forms, Si2–H5 breaks, H18 moves from F6 to O7 and H19 moves from O7 to H5.", "unstable_mode_per_cm": "83i", "that_mode_mostly_changes": ["H5–H19"], "free_energy_at_25_C_kJ_per_mol": {"ωB97M-V": 153.4, "PBE0-D3(BJ)": 150.2, "r²SCAN-D4": 139.0, "LC-ωPBE-D3(BJ)": 162.8, "CCSD(T)": 168.6, "ωB97M-V in C-PCM": 170.5}, "energy_without_thermal_terms_by_ωB97M-V_kJ_per_mol": 111.8, "centre": "Si2", "centre's_charge": 0.48, "centre's_neighbours": [{"atoms": "Si2–H5", "group": "H, which leaves", "length_ang": 1.602, "bond_order": 0.58, "charge": -0.26}, {"atoms": "Si2–Si1", "group": "SiH₃", "length_ang": 2.397, "bond_order": 0.86, "charge": 0.28, "angle_from_the_leaving_atom": 158}, {"atoms": "Si2–Si3", "group": "SiH₃", "length_ang": 2.389, "bond_order": 0.89, "charge": 0.29, "angle_from_the_leaving_atom": 83}, {"atoms": "Si2–Si4", "group": "SiH₃", "length_ang": 2.342, "bond_order": 0.97, "charge": 0.34, "angle_from_the_leaving_atom": 98}, {"atoms": "Si2–F6", "group": "F", "length_ang": 1.736, "bond_order": 0.42, "charge": -0.66, "hydrogen_bonds_accepted": 0, "angle_from_the_leaving_atom": 83}], "other_changing_bonds": [{"atoms": "H5–H19", "length_ang": 1.197, "bond_order": 0.18}, {"atoms": "O7–H19", "length_ang": 1.079, "bond_order": 0.58}]}, {"point": "the products' complex", "molecules": "Si₄H₉F + H₂ + H₂O", "free_energy_at_25_C_kJ_per_mol": {"ωB97M-V": -28.0, "PBE0-D3(BJ)": -10.1, "r²SCAN-D4": -23.0, "LC-ωPBE-D3(BJ)": -18.4, "CCSD(T)": -21.6, "ωB97M-V in C-PCM": -29.0}, "energy_without_thermal_terms_by_ωB97M-V_kJ_per_mol": -52.0, "centre": "Si2", "centre's_charge": 0.54, "centre's_neighbours": [{"atoms": "Si2–H5", "group": "H₂, which leaves", "length_ang": 4.768, "bond_order": 0, "charge": 0.0}, {"atoms": "Si2–Si1", "group": "SiH₃", "length_ang": 2.353, "bond_order": 0.97, "charge": 0.39}, {"atoms": "Si2–Si3", "group": "SiH₃", "length_ang": 2.355, "bond_order": 0.97, "charge": 0.39}, {"atoms": "Si2–Si4", "group": "SiH₃", "length_ang": 2.354, "bond_order": 0.97, "charge": 0.39}, {"atoms": "Si2–F6", "group": "F", "length_ang": 1.67, "bond_order": 0.56, "charge": -0.61, "hydrogen_bonds_accepted": 0}], "imaginary_modes_counted_as_real_per_cm": ["62i", "46i"]}], "barrier": {"at_25_C_kJ_per_mol": {"ωB97M-V": 153.4, "PBE0-D3(BJ)": 150.2, "r²SCAN-D4": 139.0, "LC-ωPBE-D3(BJ)": 162.8, "CCSD(T)": 168.6, "ωB97M-V in C-PCM": 170.5}, "range_over_the_methods_kJ_per_mol": 31.5, "that_range_as_percent_of_ωB97M-V's_barrier": 21, "by_ωB97M-V_it_runs": "from the separate reactants to saddle 1", "its_parts_by_ωB97M-V_kJ_per_mol": {"energy_in_a_vacuum": 181.1, "the_continuum": -69.2, "zero_point_energy": 0.1, "thermal_enthalpy": 0.6, "minus_T_times_entropy": 40.9}, "the_same_rise_by_the_structures'_B3LYP-D4_kJ_per_mol": 171.8}, "rates": [{"celsius": 25, "barrier_by_ωB97M-V_kJ_per_mol": 153.4, "log10_of_the_rate_per_second_with_1_mol_per_L_of_etchant": {"ωB97M-V": -14.1, "PBE0-D3(BJ)": -13.5, "r²SCAN-D4": -11.6, "LC-ωPBE-D3(BJ)": -15.7, "CCSD(T)": -16.8, "ωB97M-V in C-PCM": -17.1}, "log10_of_the_dilute_rate_constant_from_the_separate_reactants_by_ωB97M-V_L_per_mol_s": -14.1}, {"celsius": 80, "barrier_by_ωB97M-V_kJ_per_mol": 161.3, "log10_of_the_rate_per_second_with_1_mol_per_L_of_etchant": {"ωB97M-V": -11.0, "PBE0-D3(BJ)": -10.5, "r²SCAN-D4": -8.9, "LC-ωPBE-D3(BJ)": -12.4, "CCSD(T)": -13.2, "ωB97M-V in C-PCM": -13.5}}], "net_reaction": {"about": "That bond's reaction with the neutral reagent, between separate molecules in the continuum with no explicit water, each at 1 mol/L but for water, which is pure. Against eight measured equilibria, ωB97M-V's net reactions are 28 kJ/mol (109%) too favourable for the four in which HF replaces a borate's OH, and 6 (47%) off on average for the rest. Against the NBS tables (Wagman et al., J. Phys. Chem. Ref. Data 11, Suppl. 2, 1982), ωB97M-V in SMD hydrates a lone HF 14 kJ/mol (43%) too weakly, and a water 4 kJ/mol (16%) too strongly, which by itself makes the side with HF too high.", "smiles": "F + [SiH3][SiH]([SiH3])[SiH3] >> F[Si]([SiH3])([SiH3])[SiH3] + [H][H]", "free_energy_at_25_C_kJ_per_mol": {"ωB97M-V": -65.8, "PBE0-D3(BJ)": -56.1, "r²SCAN-D4": -70.6, "LC-ωPBE-D3(BJ)": -60.0, "CCSD(T)": -62.2, "ωB97M-V in C-PCM": -70.2}, "energy_without_thermal_terms_by_ωB97M-V_kJ_per_mol": -60.6}, "starts_in_the_search": 10044, "series": ["Si–H, with H or SiH₃ on the centre, in which what changes is the number of SiH₃ groups on the centre", "Si–H, with OH or SiH₃ on the centre, in which what changes is the number of SiH₃ groups on the centre", "Si–H, with F or SiH₃ on the centre, in which what changes is the number of SiH₃ groups on the centre", "Si–H, with SiH₃ or GeH₃ on the centre, in which what changes is the number of GeH₃ groups on the centre", "M–H with three M′H₃ groups, in which what changes is the elements M and M′", "Si–H, with SiH₃ or OSiH₃ on the centre, in which what changes is the number of OSiH₃ groups on the centre", "Si(SiH₃)₃–H with each etchant"], "structures_ang": {"the separate cluster": ["Si -0.854 -2.035 -0.219", "Si -0.554 0.232 0.304", "Si -0.176 1.452 -1.663", "Si 1.281 0.477 1.745", "H 0.366 -2.557 -0.890", "H -1.093 -2.835 1.012", "H -2.010 -2.222 -1.136", "H -1.780 0.748 0.977", "H 1.048 0.942 -2.337", "H 0.017 2.896 -1.365", "H -1.322 1.314 -2.602", "H 1.491 1.907 2.096", "H 1.077 -0.292 3.001", "H 2.510 -0.028 1.078"], "the reactants' complex": ["Si -1.123 1.571 1.579", "Si 0.881 0.365 1.393", "Si 0.445 -1.939 1.464", "Si 1.959 0.906 -0.620", "H 1.770 0.726 2.534", "F -0.662 -0.424 -4.174", "O -1.819 -0.714 -2.001", "H -2.005 1.256 0.422", "H -0.863 3.035 1.582", "H -1.847 1.214 2.828", "H -0.283 -2.312 2.705", "H 1.707 -2.722 1.400", "H -0.397 -2.320 0.297", "H 3.239 0.159 -0.747", "H 2.254 2.362 -0.686", "H 1.088 0.549 -1.768", "H -1.102 -0.531 -3.297", "H -1.338 -1.307 -1.400", "H -1.903 0.122 -1.513"], "saddle 1": ["Si 0.948 0.518 -2.483", "Si -0.021 0.281 -0.303", "Si -1.580 -1.426 -0.905", "Si 1.544 -1.003 0.873", "H -1.065 0.523 0.888", "F 0.248 1.986 -0.115", "O -1.009 1.922 2.679", "H 2.248 1.256 -2.522", "H 1.204 -0.811 -3.116", "H 0.045 1.248 -3.426", "H -1.069 -2.453 -1.864", "H -2.798 -0.846 -1.552", "H -2.081 -2.163 0.296", "H 2.157 -2.029 -0.018", "H 2.666 -0.183 1.419", "H 0.933 -1.718 2.031", "H -1.282 1.390 3.454", "H -0.096 2.233 2.848", "H -0.992 1.274 1.817"], "the products' complex": ["Si -1.857 0.284 -1.136", "Si -0.364 -1.248 -0.156", "Si -0.583 -1.430 2.182", "Si 1.866 -0.983 -0.862", "H 0.837 3.155 -1.538", "F -0.821 -2.745 -0.739", "O 0.437 1.227 0.827", "H -1.131 1.259 -1.991", "H -2.611 1.033 -0.098", "H -2.839 -0.440 -1.991", "H -1.293 -2.694 2.521", "H -1.364 -0.293 2.734", "H 0.749 -1.452 2.842", "H 2.049 0.302 -1.585", "H 2.235 -2.092 -1.784", "H 2.799 -1.012 0.295", "H 1.347 3.533 -1.117", "H -0.183 1.696 1.407", "H 0.726 1.900 0.189"]}, "run_times": ["search by a learned potential (OrbMol-v2) plus a model of solvation, 3 runs (14 to 19 atoms): 19 to 958 s each on 16 vCPUs (AMD EPYC).", "convergence of saddles, with the descents to their ends, by B3LYP-D4 in C-PCM water, in PySCF, 3 runs (19 atoms): 379 to 1,316 s each on 8 vCPUs (AMD EPYC, Intel Xeon).", "relaxation of the lowest candidates by B3LYP-D4 in C-PCM water, in PySCF, 2 runs (19 atoms): 208 to 209 s each on 8 vCPUs (AMD EPYC).", "vibrations by B3LYP-D4 in C-PCM water, in PySCF, 5 runs (14 to 19 atoms): 98 to 267 s each on 16 vCPUs (AMD EPYC, Intel Xeon).", "relaxation of the lowest candidates by B3LYP-D4 in C-PCM water, in PySCF, 5 runs (2 to 14 atoms): 12 to 34 s each on 4 vCPUs (AMD EPYC).", "search by a learned potential (OrbMol-v2) plus a model of solvation, 3 runs (2 to 5 atoms): 11 to 243 s each on 4 vCPUs (AMD EPYC).", "vibrations by B3LYP-D4 in C-PCM water, in PySCF, 3 runs (2 to 5 atoms): 4 to 16 s each on 4 vCPUs (AMD EPYC).", "def2-TZVPD single points in PySCF, in four functionals in SMD water, and in ωB97M-V also in C-PCM and a vacuum, 8 runs (2 to 19 atoms): 5 to 322 s each on 4 vCPUs (AMD EPYC, Intel Xeon)."]}